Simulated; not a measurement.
{"formula": "BaTe", "space_group": "Fm-3m", "property": "the band gap in LAK, TASK, mTASK or HLE17, semilocal stand-ins for a hybrid", "method": {"name": "a meta-GGA made for gaps, starting from the crystal as relaxed in r²SCAN+rVV10", "program": "VASP 6.6.1", "settings": {"functional": "LAK"}, "run_in": "LAK", "in_general": "Each meta-GGA is self-consistent on the ground state's structure and magnetic order, without spin–orbit coupling. In our tests against measured gaps, mean errors for s–p semiconductors and wide-gap insulators were: TASK +0.1 and −0.5 eV, mTASK +0.4 and +0.5, LAK −0.2 and −2.4, HLE17 −0.3 and −1.7, and r²SCAN −0.6 and −2.5. All were low for oxides with empty d shells, and TASK averaged −0.7 in oxides and fluorides. VASP gives the levels, and our own scripts find the band edges. Any check in GPAW calls Libxc through a wrapper of our own for LAK and HLE17, and makes some of its PAW files afresh."}, "structure": {"cell": {"a": 7.016}, "sites": [["Ba", "4a", 0, 0, 0], ["Te", "4b", 0.5, 0.5, 0.5]], "relaxed_in": "r²SCAN+rVV10", "starting_structure": "a measured one from the Crystallography Open Database"}, "values": {"band_gap_in_LAK_in_eV": 2.03, "excess_of_the_least_direct_gap_over_the_band_gap_in_LAK_in_eV": 0.35}, "notes_on_the_results": {"notes": ["Band gap in LAK, by VASP, on the structure that r²SCAN+rVV10 gave: 2.03 eV, indirect, from Γ to X. The least direct gap is 2.38 eV, at X.", "Band gap in r²SCAN+rVV10 itself, by our DFT code in the ground state: 1.91 eV, indirect, from Γ to X."]}, "run_times": {"this_calculation": ["VASP, LAK ground state and band-edge search (2 atoms, 5×5×5 k-mesh): 43 s on 16 vCPUs (AMD EPYC)."]}}